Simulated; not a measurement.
{"material": "TiSb₂ on GaSb(001)", "family": "metallic compounds on III–V and II–VI semiconductors", "design": {"semiconductor": "GaSb", "face": "(001)", "contact": "TiSb2"}, "name": "TiSb₂ on GaSb(001)", "semiconductor": "GaSb", "semiconductor_face": "(001)", "contact": "TiSb2", "contact_structure": "relaxed from COD 8100156", "contact_space_group": "I4/mcm", "spin": "none, so any magnetic order is left out", "terminating_element": null, "segregated_element": null, "method": "Periodic cells of alternating semiconductor and contact, each with two interfaces and its own orientation of the contact, which takes the strain. The learned potential PET-MAD chose each cell's endings and arrangement. Our DFT code then relaxed all but the semiconductor's middle in r²SCAN (PAW, 480 eV). A barrier joins r²SCAN's Fermi level to the bulk's HSE06 band edges through the electrostatic potential in that middle, with spin–orbit coupling in the valence edge. It and the interface energy are means of the cell's two interfaces. The interface energy is against the bulk semiconductor and the strained contact, whose strain energy is the learned potential's, at the chemical potentials given, which are in the middle of any range that is left free, and against the pure element for any added atoms. That with no reservoir has each cell at the potentials that favour it least, of those that the two crystals allow. A relaxation has settled once its forces are under 0.12 eV/Å and the next step promises under 0.03 eV, or once they are under 0.35 eV/Å and two steps have gained under 0.03 eV.", "check_against_measurements": {"summary": "This method failed its comparison with measurements on such contacts. Against 47 published barriers of cleanly laid contacts on III–V crystals, nearly all pure metals and two on an antimony-covered face, it was 0.30 eV off (root mean square), and 0.19 eV too low on average. The difference between two contacts on one crystal was 0.22 eV off, which is worse than the 0.17 eV of predicting none, though the difference between two semiconductors under one metal did beat that. These compounds, the ordered alloys and interface energies are unchecked. So these values are this method's, and aren't known to be a real contact's.", "properties": {}}, "notes": ["every interface is clean and at 0 K; the search lets the outer 3 to 4 Å of each crystal mix, which for a reactive metal can take up most or all of the contact, as that may be only 11 Å thick", "the search is short and can miss the lowest arrangement, and the barriers have no image lowering or band bending", "the k-mesh is shifted to leave out the zone's centre, so states at a band's very edge aren't sampled; a negative barrier means that the Fermi level lies in the band, and its size is rough", "VASP supplied the band edges' small steps from the k-mesh to the true extrema, and the spin–orbit shift"], "electron_barrier_eV": 0.46, "hole_barrier_eV": 0.08, "hse06_band_gap_eV": 0.54, "interface_energy_J_per_m2": 0.77, "interface_energy_with_no_reservoir_J_per_m2": 0.89, "values_are": "means over the cells", "cells_without_a_result": 0, "barrier_standard_error_eV": 0.1, "barrier_standard_error_is": "from the 0.14 eV by which such a contact's cells usually scatter", "chemical_potentials_against_the_elements_eV": {"Ga": -0.23, "Sb": -0.23, "Ti": -0.8}, "cells": [{"contact_face": "(001)", "contact_strains_percent": [2.4, 2.4], "area_angstrom2": 94.0, "formula": "Ga40Sb67Ti17", "electron_barrier_eV": 0.47, "hole_barrier_eV": 0.07, "interface_energy_J_per_m2": 0.73, "rough_electron_barriers_at_the_semiconductors_upper_and_lower_faces_from_the_field_in_its_middle_eV": [0.58, 0.36], "k_mesh": [4, 4, 1], "largest_force_eV_per_angstrom": 0.082, "relaxation_settled": true, "thickest_mixed_layer_angstrom": 0.0, "contact_atoms": 49, "contact_atoms_over_3.6_angstrom_from_the_semiconductors": 30, "structure_from_the_learned_potential": {"lattice_angstrom": [[4.336, 8.672, 0.0], [-8.672, 4.336, 0.0], [4.302, -1.591, 34.716]], "species": ["Ti", "Ti", "Ti", "Ti", "Sb", "Sb", "Sb", "Sb", "Sb", "Sb", "Sb", "Sb", "Ti", "Ti", "Ga", "Ga", "Ga", "Ga", "Ga", "Ga", "Sb", "Sb", "Sb", "Sb", "Sb", "Ga", "Ga", "Ga", "Ga", "Ga", "Sb", "Sb", "Sb", "Sb", "Sb", "Ga", "Ga", "Ga", "Ga", "Ga", "Sb", "Sb", "Sb", "Sb", "Sb", "Ga", "Ga", "Ga", "Ga", "Ga", "Sb", "Sb", "Sb", "Sb", "Sb", "Ga", "Ga", "Ga", "Ga", "Ga", "Sb", "Sb", "Sb", "Sb", "Sb", "Ga", "Ga", "Ga", "Ga", "Ga", "Sb", "Sb", "Sb", "Sb", "Sb", "Ga", "Ga", "Ga", "Ga", "Ga", "Sb", "Sb", "Sb", "Sb", "Sb", "Ga", "Ga", "Ga", "Ga", "Ti", "Ti", "Ti", "Sb", "Sb", "Sb", "Sb", "Sb", "Sb", "Sb", "Sb", "Ti", "Ti", "Ti", "Ti", "Sb", "Sb", "Sb", "Sb", "Sb", "Sb", "Sb", "Sb", "Ti", "Ti", "Ti", "Ti", "Sb", "Sb", "Sb", "Sb", "Sb", "Sb", "Sb", "Sb"], "cartesian_positions_angstrom": [[-2.184, 4.314, -15.445], [-6.53, 6.474, -15.317], [-0.028, 8.639, -15.258], [-4.36, 10.811, -15.198], [-2.004, 6.882, -13.973], [-2.395, 1.748, -14.01], [1.732, 6.72, -13.869], [-1.783, 10.564, -13.853], [-4.81, 4.494, -13.86], [0.434, 4.109, -13.838], [-4.669, 8.199, -13.822], [-8.398, 4.742, -13.842], [-2.169, 4.306, -12.679], [-6.568, 6.502, -12.304], [-4.015, 6.129, -11.65], [-0.505, 2.178, -11.596], [-3.319, 2.15, -11.323], [-1.11, 6.546, -11.321], [1.421, 6.58, -11.227], [-1.5, 10.733, -11.213], [-6.542, 8.552, -10.206], [-6.491, 4.45, -10.196], [2.17, 8.768, -9.94], [-2.154, 8.569, -9.892], [-2.171, 4.346, -9.881], [-8.571, 4.326, -8.496], [-4.46, 8.67, -8.518], [-4.477, 4.411, -8.438], [0.142, 4.27, -8.435], [0.006, 8.687, -8.341], [-0.009, 10.895, -6.892], [-4.353, 6.552, -6.896], [-4.338, 10.83, -6.945], [0.011, 2.124, -6.896], [0.018, 6.465, -6.896], [2.168, 6.504, -5.366], [-2.168, 2.168, -5.366], [-2.168, 6.504, -5.366], [-2.168, 10.84, -5.366], [-6.504, 6.504, -5.366], [2.168, 8.672, -3.833], [-2.168, 4.336, -3.833], [-2.168, 8.672, -3.833], [-6.504, 4.336, -3.833], [-6.504, 8.672, -3.833], [-4.336, 8.672, -2.3], [0.0, 0.0, -2.3], [0.0, 4.336, -2.3], [0.0, 8.672, -2.3], [-4.336, 4.336, -2.3], [-4.336, 10.84, -0.766], [0.0, 2.168, -0.766], [0.0, 6.504, -0.766], [0.0, 10.84, -0.766], [-4.336, 6.504, -0.766], [-2.168, 6.504, 0.766], [-2.168, 10.84, 0.766], [-6.504, 6.504, 0.766], [2.168, 6.504, 0.766], [-2.168, 2.168, 0.766], [-2.168, 8.672, 2.3], [-6.504, 4.336, 2.3], [-6.504, 8.672, 2.3], [2.168, 8.672, 2.3], [-2.168, 4.336, 2.3], [0.0, 4.336, 3.833], [0.0, 8.672, 3.833], [-4.336, 4.336, 3.833], [-4.336, 8.672, 3.833], [0.0, 0.0, 3.833], [0.0, 6.504, 5.366], [0.0, 10.84, 5.366], [-4.336, 6.504, 5.366], [-4.336, 10.84, 5.366], [0.0, 2.168, 5.366], [-6.48, 6.401, 6.876], [2.143, 6.582, 6.942], [-2.176, 2.035, 6.916], [-2.155, 6.643, 6.926], [-2.174, 10.776, 6.891], [2.139, 4.29, 8.276], [-2.208, 4.337, 8.309], [-6.513, 4.221, 8.483], [-1.982, 8.742, 8.581], [2.022, 8.684, 8.712], [-4.37, 9.376, 9.51], [0.019, 1.08, 9.622], [0.02, 3.563, 9.682], [-4.348, 3.218, 9.835], [-0.026, 9.233, 10.72], [-4.341, 11.578, 10.888], [-2.195, 4.869, 11.022], [-1.935, 7.487, 12.083], [1.719, 7.279, 12.06], [-1.784, 11.118, 12.112], [-2.43, 2.261, 12.134], [-4.73, 5.103, 12.151], [-4.546, 8.836, 12.2], [0.408, 4.646, 12.181], [0.196, 0.962, 12.355], [-6.513, 7.064, 13.535], [-0.029, 9.214, 13.616], [-4.394, 11.379, 13.677], [-2.189, 4.858, 13.704], [-2.633, 9.446, 15.067], [-0.461, 2.939, 15.12], [-0.274, 6.636, 15.05], [-6.761, 4.445, 15.088], [2.544, 8.978, 15.096], [-3.954, 6.815, 15.058], [-4.144, 3.127, 15.086], [2.344, 5.315, 15.081], [-0.052, 9.207, 16.519], [-6.544, 7.043, 16.444], [-4.382, 11.384, 16.535], [-2.215, 4.894, 16.536], [1.682, 7.283, 17.942], [-4.805, 5.111, 17.936], [-4.606, 8.8, 17.928], [-2.464, 2.291, 17.955], [-1.787, 11.149, 17.938], [0.368, 4.659, 17.931], [0.166, 0.967, 17.942], [-1.98, 7.481, 17.975]]}, "structure_relaxed_in_r2scan": {"lattice_angstrom": [[4.336, 8.672, 0.0], [-8.672, 4.336, 0.0], [4.285, -1.62, 34.621]], "species": ["Ti", "Ti", "Ti", "Ti", "Sb", "Sb", "Sb", "Sb", "Sb", "Sb", "Sb", "Sb", "Ti", "Ti", "Ga", "Ga", "Ga", "Ga", "Ga", "Ga", "Sb", "Sb", "Sb", "Sb", "Sb", "Ga", "Ga", "Ga", "Ga", "Ga", "Sb", "Sb", "Sb", "Sb", "Sb", "Ga", "Ga", "Ga", "Ga", "Ga", "Sb", "Sb", "Sb", "Sb", "Sb", "Ga", "Ga", "Ga", "Ga", "Ga", "Sb", "Sb", "Sb", "Sb", "Sb", "Ga", "Ga", "Ga", "Ga", "Ga", "Sb", "Sb", "Sb", "Sb", "Sb", "Ga", "Ga", "Ga", "Ga", "Ga", "Sb", "Sb", "Sb", "Sb", "Sb", "Ga", "Ga", "Ga", "Ga", "Ga", "Sb", "Sb", "Sb", "Sb", "Sb", "Ga", "Ga", "Ga", "Ga", "Ti", "Ti", "Ti", "Sb", "Sb", "Sb", "Sb", "Sb", "Sb", "Sb", "Sb", "Ti", "Ti", "Ti", "Ti", "Sb", "Sb", "Sb", "Sb", "Sb", "Sb", "Sb", "Sb", "Ti", "Ti", "Ti", "Ti", "Sb", "Sb", "Sb", "Sb", "Sb", "Sb", "Sb", "Sb"], "cartesian_positions_angstrom": [[-2.179, 4.333, -15.364], [-6.516, 6.496, -15.249], [-0.013, 8.663, -15.186], [-4.347, 10.83, -15.11], [-1.969, 6.888, -13.894], [-2.389, 1.774, -13.91], [1.738, 6.748, -13.859], [-1.76, 10.574, -13.85], [-4.774, 4.522, -13.809], [0.406, 4.129, -13.816], [-4.664, 8.251, -13.797], [-8.369, 4.736, -13.802], [-2.178, 4.329, -12.65], [-6.535, 6.506, -12.309], [-3.96, 6.333, -11.624], [-0.457, 2.191, -11.599], [-3.306, 2.147, -11.249], [-1.046, 6.532, -11.252], [1.489, 6.577, -11.216], [-1.504, 10.756, -11.208], [-6.512, 8.539, -10.228], [-6.5, 4.467, -10.226], [2.181, 8.755, -9.91], [-2.162, 8.583, -9.894], [-2.171, 4.348, -9.841], [-8.552, 4.322, -8.482], [-4.453, 8.676, -8.494], [-4.511, 4.409, -8.441], [0.176, 4.264, -8.444], [0.003, 8.676, -8.314], [-0.012, 10.899, -6.893], [-4.355, 6.546, -6.896], [-4.337, 10.834, -6.936], [0.016, 2.125, -6.898], [0.016, 6.448, -6.895], [2.168, 6.504, -5.366], [-2.168, 2.168, -5.366], [-2.168, 6.504, -5.366], [-2.168, 10.84, -5.366], [-6.504, 6.504, -5.366], [2.168, 8.672, -3.833], [-2.168, 4.336, -3.833], [-2.168, 8.672, -3.833], [-6.504, 4.336, -3.833], [-6.504, 8.672, -3.833], [-4.336, 8.672, -2.3], [0.0, 0.0, -2.3], [0.0, 4.336, -2.3], [0.0, 8.672, -2.3], [-4.336, 4.336, -2.3], [-4.336, 10.84, -0.766], [0.0, 2.168, -0.766], [0.0, 6.504, -0.766], [0.0, 10.84, -0.766], [-4.336, 6.504, -0.766], [-2.168, 6.504, 0.766], [-2.168, 10.84, 0.766], [-6.504, 6.504, 0.766], [2.168, 6.504, 0.766], [-2.168, 2.168, 0.766], [-2.168, 8.672, 2.3], [-6.504, 4.336, 2.3], [-6.504, 8.672, 2.3], [2.168, 8.672, 2.3], [-2.168, 4.336, 2.3], [0.0, 4.336, 3.833], [0.0, 8.672, 3.833], [-4.336, 4.336, 3.833], [-4.336, 8.672, 3.833], [0.0, 0.0, 3.833], [0.0, 6.504, 5.366], [0.0, 10.84, 5.366], [-4.336, 6.504, 5.366], [-4.336, 10.84, 5.366], [0.0, 2.168, 5.366], [-6.473, 6.413, 6.882], [2.147, 6.573, 6.945], [-2.17, 2.03, 6.909], [-2.157, 6.619, 6.907], [-2.182, 10.781, 6.877], [2.16, 4.29, 8.32], [-2.216, 4.325, 8.315], [-6.492, 4.232, 8.466], [-1.947, 8.717, 8.53], [2.01, 8.69, 8.708], [-4.289, 9.39, 9.483], [0.038, 1.037, 9.625], [0.015, 3.542, 9.67], [-4.358, 3.227, 9.867], [-0.043, 9.217, 10.704], [-4.426, 11.543, 10.941], [-2.217, 4.869, 11.033], [-1.965, 7.475, 12.057], [1.662, 7.287, 12.108], [-1.838, 11.099, 12.104], [-2.458, 2.268, 12.164], [-4.755, 5.092, 12.146], [-4.603, 8.846, 12.218], [0.359, 4.638, 12.196], [0.198, 0.942, 12.362], [-6.538, 7.072, 13.546], [-0.065, 9.212, 13.631], [-4.414, 11.388, 13.721], [-2.214, 4.859, 13.711], [-2.664, 9.454, 15.058], [-0.487, 2.956, 15.143], [-0.3, 6.636, 15.056], [-6.784, 4.45, 15.115], [2.525, 8.983, 15.082], [-3.981, 6.819, 15.065], [-4.157, 3.135, 15.044], [2.329, 5.314, 15.102], [-0.067, 9.214, 16.497], [-6.563, 7.048, 16.438], [-4.406, 11.381, 16.532], [-2.238, 4.882, 16.531], [1.666, 7.303, 17.926], [-4.826, 5.103, 17.904], [-4.635, 8.786, 17.877], [-2.488, 2.288, 17.918], [-1.806, 11.129, 17.92], [0.353, 4.664, 17.919], [0.163, 0.971, 17.885], [-1.981, 7.477, 17.916]]}}, {"contact_face": "(101)", "contact_strains_percent": [-2.1, -2.9], "area_angstrom2": 112.8, "formula": "Ga49Sb102Ti24", "electron_barrier_eV": 0.45, "hole_barrier_eV": 0.09, "interface_energy_J_per_m2": 0.82, "k_mesh": [4, 2, 1], "largest_force_eV_per_angstrom": 0.089, "relaxation_settled": true, "thickest_mixed_layer_angstrom": 0.0, "contact_atoms": 72, "contact_atoms_over_3.6_angstrom_from_the_semiconductors": 51, "structure_from_the_learned_potential": {"lattice_angstrom": [[8.672, 0.0, 0.0], [0.0, 13.008, 0.0], [0.919, 5.068, 40.862]], "species": ["Sb", "Sb", "Sb", "Sb", "Ti", "Ti", "Ti", "Ti", "Sb", "Sb", "Sb", "Sb", "Sb", "Sb", "Sb", "Sb", "Ti", "Ti", "Ti", "Sb", "Ti", "Sb", "Sb", "Sb", "Ga", "Sb", "Sb", "Sb", "Sb", "Sb", "Sb", "Ga", "Ga", "Ga", "Ga", "Ga", "Ga", "Sb", "Sb", "Sb", "Sb", "Sb", "Sb", "Ga", "Ga", "Ga", "Ga", "Ga", "Ga", "Sb", "Sb", "Sb", "Sb", "Sb", "Sb", "Ga", "Ga", "Ga", "Ga", "Ga", "Ga", "Sb", "Sb", "Sb", "Sb", "Sb", "Sb", "Ga", "Ga", "Ga", "Ga", "Ga", "Ga", "Sb", "Sb", "Sb", "Sb", "Sb", "Sb", "Ga", "Ga", "Ga", "Ga", "Ga", "Ga", "Sb", "Sb", "Sb", "Sb", "Sb", "Sb", "Ga", "Ga", "Ga", "Ga", "Ga", "Ga", "Sb", "Sb", "Sb", "Sb", "Sb", "Sb", "Ga", "Ga", "Ga", "Ga", "Ga", "Ga", "Sb", "Sb", "Sb", "Sb", "Sb", "Sb", "Ga", "Ga", "Ga", "Ga", "Ga", "Ga", "Sb", "Sb", "Sb", "Sb", "Sb", "Sb", "Sb", "Sb", "Sb", "Sb", "Ti", "Ti", "Ti", "Ti", "Sb", "Sb", "Sb", "Sb", "Sb", "Sb", "Sb", "Sb", "Ti", "Ti", "Ti", "Ti", "Sb", "Sb", "Sb", "Sb", "Sb", "Sb", "Sb", "Sb", "Ti", "Ti", "Ti", "Ti", "Sb", "Sb", "Sb", "Sb", "Sb", "Sb", "Sb", "Sb", "Ti", "Ti", "Ti", "Ti", "Sb", "Sb", "Sb", "Sb"], "cartesian_positions_angstrom": [[0.432, 6.157, -18.29], [0.422, 12.664, -18.33], [4.75, 2.921, -18.322], [4.748, 9.399, -18.287], [6.472, 0.663, -18.057], [6.444, 7.185, -17.931], [2.113, 10.446, -17.903], [2.137, 3.954, -17.911], [8.135, 2.972, -17.421], [3.838, 12.705, -17.423], [8.161, 9.443, -17.308], [3.803, 6.204, -17.237], [2.214, 1.744, -16.125], [6.52, 4.973, -16.046], [6.594, 11.5, -16.044], [2.194, 8.262, -15.965], [8.284, 7.069, -15.669], [8.282, 0.687, -15.715], [3.973, 10.435, -15.599], [5.733, 1.667, -15.477], [3.968, 3.897, -15.38], [5.716, 8.194, -15.108], [1.419, 11.64, -15.046], [1.243, 4.745, -14.986], [3.978, 12.899, -14.146], [4.438, 6.164, -13.357], [8.585, 2.357, -13.38], [0.039, 7.218, -12.934], [4.065, 2.345, -12.935], [0.103, 10.169, -12.858], [4.346, 10.556, -12.84], [2.327, 6.607, -11.655], [6.463, 2.302, -11.673], [6.469, 6.506, -11.579], [1.858, 2.173, -11.522], [6.558, 10.798, -11.455], [2.194, 10.722, -11.312], [2.118, 4.405, -10.075], [6.54, 0.075, -10.095], [6.522, 4.368, -10.001], [2.097, 0.005, -9.987], [6.486, 8.63, -9.917], [2.274, 8.573, -9.827], [4.306, 4.342, -8.512], [4.347, 0.04, -8.529], [0.005, 4.363, -8.452], [0.016, 8.621, -8.428], [8.63, 13.008, -8.437], [4.394, 8.674, -8.304], [4.334, 2.182, -6.937], [4.342, 6.464, -6.879], [4.344, 10.904, -6.904], [0.0, 2.179, -6.914], [-0.003, 6.489, -6.872], [-0.008, 10.824, -6.915], [6.504, 10.84, -5.366], [6.504, 2.168, -5.366], [6.504, 6.504, -5.366], [2.168, 10.84, -5.366], [2.168, 2.168, -5.366], [2.168, 6.504, -5.366], [6.504, 13.008, -3.833], [6.504, 4.336, -3.833], [6.504, 8.672, -3.833], [2.168, 13.008, -3.833], [2.168, 4.336, -3.833], [2.168, 8.672, -3.833], [0.0, 8.672, -2.3], [0.0, 0.0, -2.3], [0.0, 4.336, -2.3], [4.336, 8.672, -2.3], [4.336, 0.0, -2.3], [4.336, 4.336, -2.3], [0.0, 10.84, -0.766], [0.0, 2.168, -0.766], [0.0, 6.504, -0.766], [4.336, 10.84, -0.766], [4.336, 2.168, -0.766], [4.336, 6.504, -0.766], [2.168, 6.504, 0.766], [2.168, 10.84, 0.766], [2.168, 2.168, 0.766], [6.504, 6.504, 0.766], [6.504, 10.84, 0.766], [6.504, 2.168, 0.766], [2.168, 8.672, 2.3], [2.168, 13.008, 2.3], [2.168, 4.336, 2.3], [6.504, 8.672, 2.3], [6.504, 13.008, 2.3], [6.504, 4.336, 2.3], [4.336, 4.336, 3.833], [4.336, 8.672, 3.833], [4.336, 0.0, 3.833], [0.0, 4.336, 3.833], [0.0, 8.672, 3.833], [0.0, 0.0, 3.833], [4.336, 6.504, 5.366], [4.336, 10.84, 5.366], [4.336, 2.168, 5.366], [0.0, 6.504, 5.366], [0.0, 10.84, 5.366], [0.0, 2.168, 5.366], [6.496, 2.211, 6.916], [6.508, 6.488, 6.88], [6.505, 10.813, 6.923], [2.176, 2.101, 6.915], [2.167, 6.513, 6.923], [2.164, 10.879, 6.869], [6.493, 0.017, 8.404], [2.138, 8.756, 8.407], [2.238, 4.287, 8.407], [6.502, 8.601, 8.453], [6.523, 4.391, 8.497], [2.098, 12.945, 8.514], [4.334, 12.921, 9.95], [0.081, 4.36, 9.939], [4.291, 8.667, 9.944], [8.678, 8.696, 9.999], [8.571, 12.992, 10.072], [4.356, 4.425, 10.066], [0.667, 6.52, 11.384], [4.308, 2.088, 11.442], [4.967, 10.767, 11.479], [7.97, 10.784, 11.555], [0.13, 2.211, 11.567], [3.635, 6.635, 11.645], [6.646, 1.365, 13.278], [6.658, 7.912, 13.484], [2.257, 11.087, 13.466], [2.394, 4.639, 13.68], [4.16, 8.999, 13.82], [8.51, 12.17, 13.985], [8.529, 5.854, 14.004], [4.161, 2.546, 14.086], [1.567, 1.423, 14.179], [5.97, 4.651, 14.298], [1.619, 7.944, 14.464], [5.919, 11.191, 14.516], [8.63, 3.421, 15.612], [4.245, 0.19, 15.658], [4.352, 6.636, 15.674], [8.65, 9.904, 15.713], [5.991, 8.908, 16.22], [6.03, 2.421, 16.238], [1.672, 12.145, 16.236], [1.678, 5.677, 16.271], [7.727, 0.199, 16.59], [3.39, 9.94, 16.61], [7.736, 6.72, 16.661], [3.408, 3.455, 16.702], [1.89, 7.962, 18.012], [6.224, 4.714, 18.006], [1.856, 1.442, 17.984], [6.207, 11.213, 17.974], [3.582, 12.238, 18.447], [7.918, 8.99, 18.455], [3.587, 5.726, 18.453], [7.924, 2.472, 18.433], [0.954, 11.219, 18.928], [5.286, 7.97, 18.92], [0.96, 4.7, 18.922], [5.291, 1.454, 18.916], [3.764, 9.968, 20.258], [8.106, 6.715, 20.22], [3.765, 3.45, 20.274], [8.086, 0.203, 20.255], [5.457, 12.193, 20.739], [1.137, 8.955, 20.728], [5.47, 5.691, 20.679], [1.132, 2.424, 20.733], [2.849, 0.203, 21.193], [7.183, 9.978, 21.176], [2.849, 6.719, 21.17], [7.168, 3.43, 21.142]]}, "structure_relaxed_in_r2scan": {"lattice_angstrom": [[8.672, 0.0, 0.0], [0.0, 13.008, 0.0], [0.853, 5.134, 40.892]], "species": ["Sb", "Sb", "Sb", "Sb", "Ti", "Ti", "Ti", "Ti", "Sb", "Sb", "Sb", "Sb", "Sb", "Sb", "Sb", "Sb", "Ti", "Ti", "Ti", "Sb", "Ti", "Sb", "Sb", "Sb", "Ga", "Sb", "Sb", "Sb", "Sb", "Sb", "Sb", "Ga", "Ga", "Ga", "Ga", "Ga", "Ga", "Sb", "Sb", "Sb", "Sb", "Sb", "Sb", "Ga", "Ga", "Ga", "Ga", "Ga", "Ga", "Sb", "Sb", "Sb", "Sb", "Sb", "Sb", "Ga", "Ga", "Ga", "Ga", "Ga", "Ga", "Sb", "Sb", "Sb", "Sb", "Sb", "Sb", "Ga", "Ga", "Ga", "Ga", "Ga", "Ga", "Sb", "Sb", "Sb", "Sb", "Sb", "Sb", "Ga", "Ga", "Ga", "Ga", "Ga", "Ga", "Sb", "Sb", "Sb", "Sb", "Sb", "Sb", "Ga", "Ga", "Ga", "Ga", "Ga", "Ga", "Sb", "Sb", "Sb", "Sb", "Sb", "Sb", "Ga", "Ga", "Ga", "Ga", "Ga", "Ga", "Sb", "Sb", "Sb", "Sb", "Sb", "Sb", "Ga", "Ga", "Ga", "Ga", "Ga", "Ga", "Sb", "Sb", "Sb", "Sb", "Sb", "Sb", "Sb", "Sb", "Sb", "Sb", "Ti", "Ti", "Ti", "Ti", "Sb", "Sb", "Sb", "Sb", "Sb", "Sb", "Sb", "Sb", "Ti", "Ti", "Ti", "Ti", "Sb", "Sb", "Sb", "Sb", "Sb", "Sb", "Sb", "Sb", "Ti", "Ti", "Ti", "Ti", "Sb", "Sb", "Sb", "Sb", "Sb", "Sb", "Sb", "Sb", "Ti", "Ti", "Ti", "Ti", "Sb", "Sb", "Sb", "Sb"], "cartesian_positions_angstrom": [[0.436, 6.133, -18.315], [0.438, 12.631, -18.38], [4.746, 2.896, -18.377], [4.753, 9.387, -18.308], [6.483, 0.661, -18.085], [6.451, 7.171, -17.948], [2.136, 10.432, -17.922], [2.143, 3.939, -17.93], [8.156, 2.942, -17.439], [3.851, 12.687, -17.444], [8.201, 9.405, -17.332], [3.824, 6.179, -17.305], [2.218, 1.725, -16.158], [6.515, 4.93, -16.053], [6.589, 11.466, -16.087], [2.232, 8.216, -15.979], [8.281, 7.014, -15.68], [8.285, 0.641, -15.714], [3.996, 10.395, -15.605], [5.71, 1.609, -15.508], [3.965, 3.833, -15.405], [5.725, 8.144, -15.11], [1.447, 11.584, -15.105], [1.298, 4.726, -14.985], [4.056, 12.825, -14.05], [4.476, 6.113, -13.355], [8.613, 2.349, -13.406], [0.042, 7.277, -12.946], [4.059, 2.282, -12.91], [0.111, 10.209, -12.854], [4.314, 10.481, -12.812], [2.342, 6.645, -11.679], [6.481, 2.314, -11.683], [6.498, 6.532, -11.57], [1.849, 2.214, -11.495], [6.545, 10.804, -11.442], [2.176, 10.775, -11.281], [2.106, 4.449, -10.067], [6.537, 0.09, -10.091], [6.53, 4.381, -9.999], [2.082, 0.048, -9.959], [6.479, 8.637, -9.904], [2.272, 8.597, -9.83], [4.304, 4.353, -8.524], [4.345, 0.057, -8.526], [0.002, 4.377, -8.439], [0.015, 8.621, -8.43], [8.614, 13.013, -8.419], [4.389, 8.688, -8.297], [4.335, 2.197, -6.937], [4.342, 6.468, -6.882], [4.341, 10.918, -6.901], [-0.0, 2.188, -6.909], [-0.005, 6.499, -6.865], [-0.008, 10.823, -6.913], [6.504, 10.84, -5.366], [6.504, 2.168, -5.366], [6.504, 6.504, -5.366], [2.168, 10.84, -5.366], [2.168, 2.168, -5.366], [2.168, 6.504, -5.366], [6.504, 13.008, -3.833], [6.504, 4.336, -3.833], [6.504, 8.672, -3.833], [2.168, 13.008, -3.833], [2.168, 4.336, -3.833], [2.168, 8.672, -3.833], [0.0, 8.672, -2.3], [0.0, 0.0, -2.3], [0.0, 4.336, -2.3], [4.336, 8.672, -2.3], [4.336, 0.0, -2.3], [4.336, 4.336, -2.3], [0.0, 10.84, -0.766], [0.0, 2.168, -0.766], [0.0, 6.504, -0.766], [4.336, 10.84, -0.766], [4.336, 2.168, -0.766], [4.336, 6.504, -0.766], [2.168, 6.504, 0.766], [2.168, 10.84, 0.766], [2.168, 2.168, 0.766], [6.504, 6.504, 0.766], [6.504, 10.84, 0.766], [6.504, 2.168, 0.766], [2.168, 8.672, 2.3], [2.168, 13.008, 2.3], [2.168, 4.336, 2.3], [6.504, 8.672, 2.3], [6.504, 13.008, 2.3], [6.504, 4.336, 2.3], [4.336, 4.336, 3.833], [4.336, 8.672, 3.833], [4.336, 0.0, 3.833], [0.0, 4.336, 3.833], [0.0, 8.672, 3.833], [0.0, 0.0, 3.833], [4.336, 6.504, 5.366], [4.336, 10.84, 5.366], [4.336, 2.168, 5.366], [0.0, 6.504, 5.366], [0.0, 10.84, 5.366], [0.0, 2.168, 5.366], [6.493, 2.2, 6.914], [6.505, 6.471, 6.861], [6.503, 10.811, 6.925], [2.174, 2.072, 6.903], [2.165, 6.488, 6.914], [2.168, 10.876, 6.871], [6.507, 0.006, 8.415], [2.118, 8.724, 8.392], [2.179, 4.256, 8.368], [6.512, 8.579, 8.431], [6.455, 4.379, 8.46], [2.123, 12.933, 8.526], [4.365, 12.884, 9.98], [0.008, 4.321, 9.882], [4.287, 8.666, 9.896], [8.668, 8.708, 10.001], [8.588, 13.014, 10.075], [4.279, 4.361, 10.014], [0.595, 6.482, 11.34], [4.267, 2.073, 11.456], [5.017, 10.69, 11.469], [8.0, 10.797, 11.567], [0.215, 2.242, 11.536], [3.536, 6.52, 11.523], [6.751, 1.44, 13.317], [6.666, 7.913, 13.532], [2.333, 11.231, 13.479], [2.398, 4.616, 13.658], [4.237, 9.123, 13.922], [8.554, 12.178, 14.042], [8.583, 5.885, 14.019], [4.204, 2.516, 14.119], [1.63, 1.354, 14.314], [5.97, 4.673, 14.342], [1.652, 7.992, 14.458], [5.993, 11.205, 14.585], [8.665, 3.436, 15.634], [4.318, 0.207, 15.743], [4.342, 6.68, 15.667], [8.691, 9.931, 15.779], [6.028, 8.927, 16.294], [6.086, 2.447, 16.272], [1.717, 12.165, 16.32], [1.711, 5.706, 16.296], [7.783, 0.223, 16.674], [3.417, 9.97, 16.672], [7.76, 6.74, 16.692], [3.454, 3.495, 16.723], [1.891, 8.002, 18.044], [6.245, 4.748, 18.047], [1.892, 1.495, 18.041], [6.228, 11.257, 18.034], [3.603, 12.276, 18.497], [7.935, 9.029, 18.498], [3.601, 5.761, 18.477], [7.949, 2.52, 18.472], [0.958, 11.264, 18.967], [5.281, 8.012, 18.942], [0.96, 4.742, 18.94], [5.294, 1.495, 18.937], [3.74, 9.998, 20.284], [8.081, 6.741, 20.232], [3.751, 3.477, 20.282], [8.075, 0.238, 20.287], [5.43, 12.231, 20.773], [1.098, 8.98, 20.753], [5.442, 5.72, 20.685], [1.108, 2.453, 20.752], [2.811, 0.231, 21.204], [7.144, 10.008, 21.189], [2.807, 6.749, 21.169], [7.14, 3.464, 21.174]]}}], "notes_on_the_results": {"notes": ["the search could add or remove atoms at the chemical potentials given, as if from a reservoir, and the interface energy includes what that gained; had the two crystals been their only source, with pure elements left over, the same cells would give 0.89 J/m², or less if those elements reacted in turn", "the calculated gap is 0.2 to 0.4 eV narrower than the measured one"]}, "run_times": ["structure search with the learned potential PET-MAD, 3 runs (124 to 175 atoms): 529 to 732 s each on 16 vCPUs (AMD EPYC, Intel Xeon).", "r²SCAN relaxation in our DFT code (124 atoms): 303 s on 16 vCPUs (AMD EPYC).", "r²SCAN single point in our DFT code (124 atoms): 283 s on 60 vCPUs (AMD EPYC).", "r²SCAN relaxation in our DFT code (175 atoms): 190 s on 60 vCPUs (AMD EPYC).", "r²SCAN single point in our DFT code (175 atoms): 195 s on 60 vCPUs (AMD EPYC)."]}